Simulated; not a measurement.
{"formula": "B4C", "space_group": "Cm", "property": "point defect", "of": {"defect": "Si on C's site", "site": ["C", "2a", 0.1965, 0, 0.9945]}, "method": {"name": "DD-RSH-CAM supercell at one k-point, with the atoms relaxed from where r²SCAN left them after a search in PBEsol, and corrected for its size, with r²SCAN's changes of energy in a larger supercell of 315 atoms", "program": "VASP 6.6.1, with our DFT code for the band gap and the permittivities, and pydefect 0.10.1 for the correction", "known_error": "This sort of defect wasn't checked systematically, but donors' levels deeper than 0.1 eV were 0.4 eV from measured ones on average, and anion vacancies' 0.2 eV; those tests had no larger supercell and no relaxation in the hybrid."}, "notes": ["An electron that might trap itself beside it wasn't sought. Only the nearest neighbours are listed, so longer bonds may be left out. An element's sites are numbered in the order in which the structure lists them.", "The remaining notes are on the crystal's structure and ground state.", "The gap in r²SCAN is typically 20 to 30% too narrow, by our tests."], "caution": "Some of these results are doubtful; see the notes after them.", "structure": {"cell": {"a": 8.753, "b": 5.594, "c": 5.045, "beta": 118.8}, "sites": [["B", "2a", 0, 0, 0], ["B", "2a", 0.1853, 0, 0.6569], ["B", "2a", 0.3835, 0, 0.6313], ["B", "2a", 0.694, 0, 0.8085], ["B", "4b", 0.0249, 0.1625, 0.324], ["B", "4b", 0.1327, 0.2567, 0.1186], ["B", "4b", 0.251, 0.2543, 0.5142], ["B", "4b", 0.3567, 0.161, 0.3041], ["C", "2a", 0.1965, 0, 0.9945], ["C", "2a", 0.5729, 0, 0.9234], ["C", "2a", 0.8176, 0, 0.701]], "relaxed_in": "r²SCAN", "starting_structure": "a calculated one from the Alexandria database"}, "values": {"host_band_gap_eV": 4.03, "stable_charges": [0, -2], "further_charges_may_be_stable": true, "transition_levels": [{"charges": "0/-2", "above_valence_band_eV": 4.01, "below_conduction_band_eV": 0.02}]}, "ground_state": {"method": "r²SCAN", "program": "our DFT code", "energy_above_hull_meV_per_atom": 0, "magnetic_order": "none"}, "notes_on_the_results": {"notes": ["Charges from +2 to −2 were calculated, in a supercell of 120 atoms whose images lie 10.1 Å apart. There, at one mean-value k-point, away from Γ, VASP relaxed 82 defect structures with PBEsol, and then, with r²SCAN, the best at each charge that the defect held. A relaxation stops, often at its first step in the second functional, once it is predicted to gain under 4 meV more in the first or 8 meV in the second, and that gain is counted. One that runs out of steps may have up to 50 meV left. The size correction (after Kumagai and Oba) uses a static permittivity of 7.3 to 8.2 by axis. Each of three sites of C had its own search through the charges. The numbers here are for the site C1, on which the defect costs least in r²SCAN, to within 0.1 eV, in mid-gap.", "VASP then relaxed the perfect cell and three of the defect's structures in DD-RSH-CAM, on the same lattice. The perfect cell's atoms hardly moved. The valence-band top is the perfect cell's highest level, moved by r²SCAN's step from its k-point to the true top. The gap of 4.03 eV is DD-RSH-CAM's by our DFT code on r²SCAN's structure, less the 0.01 eV by which relaxing narrowed it at the cell's k-point. DD-RSH-CAM's share of exact exchange falls from 100% at short range to 15% at long range, which is the inverse of the crystal's electronic permittivity, and is half way between at 0.3 Å.", "With r²SCAN, VASP also relaxed the states that are stable or nearly so in a larger supercell, of 315 atoms whose images lie 13.3 Å apart, and corrected them likewise. That changed their energies by −0.10 eV at 0, −0.15 eV at −1 and +0.05 eV at −2. DD-RSH-CAM wasn't run in that cell, and its energies at those charges are given the same changes.", "As the Fermi level rises through the gap, the defect's charge goes from 0 to −2. (0/−2) lies 4.01 eV above the valence-band top and 0.02 eV below the conduction-band bottom. It takes more than one electron at once, but there the charge −1 lies 0.00 eV higher, so near that a negative U isn't shown. No positive state was found to be stable in the gap.", "Counting from the valence-band top, the study from r²SCAN's energies, in HSE06's gap of 3.8 eV, has no level in the gap.", "At a charge of 0, it has 6 B at 1.82 to 1.98 Å, where C had 6 B at 1.66 to 1.76 Å. At a charge of −2, it has 6 B at 1.87 to 2.08 Å, where C had 6 B at 1.66 to 1.76 Å, and lies 0.3 Å off the site.", "The defect's own relaxation in DD-RSH-CAM gained 0.02 eV at 0, 0.02 eV at −1 and 0.02 eV at −2.", "That near the conduction-band bottom, and at so high a charge, (0/−2) may not lie in the gap at all, given the error of the correction for the cell's size.", "The levels on the other sites are only for information, and are from r²SCAN's energies in the first supercell, counted from HSE06's valence-band top. On C2 it costs 3.46 eV more in mid-gap, and has (+2/0) at 1.19 eV. On C3 it costs 3.80 eV more in mid-gap, and has (+2/+1) at 1.36 eV; (+1/0) at 1.39 eV; (0/−1) at 3.64 eV."]}, "run_times": {"this_property": ["Our DFT code, r²SCAN DFPT permittivity and Born charges with their ground state (15 atoms, 80 k-points, 80-point k-mesh for the density and further k-points of its own for the field's response): 8 s on 16 vCPUs (AMD EPYC).", "Our DFT code, RPA@r²SCAN dielectric matrix at one q-point with its ground state (15 atoms, 4 k-points, 972 empty bands, 150 eV screening cutoff): 7 s on 16 vCPUs (AMD EPYC).", "Our DFT code, DD-RSH-CAM single point (15 atoms, 60 k-points): 17 s on 16 vCPUs (AMD EPYC).", "Our DFT code, DD-RSH-CAM's screened stand-in single point with band energies (15 atoms, 60 k-points, bands at 4 k-points): 29 s on 16 vCPUs (AMD EPYC).", "Our DFT code, r²SCAN single point (15 atoms, 80 k-points): 5 s on 4 vCPUs (AMD EPYC).", "Our DFT code, HSE06 single point with band energies (15 atoms, 60 k-points, bands at 4 k-points): 23 s on 16 vCPUs (AMD EPYC).", "Our DFT code, r²SCAN single point with band energies (15 atoms, 180 k-points, bands at 4 k-points): 7 s on 4 vCPUs (AMD EPYC).", "Our DFT code, r²SCAN DFPT Γ-point phonons, permittivity and Born charges with their ground state (15 atoms, 80 k-points, 80-point k-mesh for the density and further k-points of its own for the field's response): 17 s on 16 vCPUs (AMD EPYC).", "pydefect, finite-size charge corrections, 92 runs: 2 to 4 s each on 4 vCPUs, summing to 3.9 min.", "Its runs, timed or not, include those on the perfect crystal, and the semilocal search for the defect's structures."]}}